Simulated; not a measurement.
{"property": "migration barrier of a dopant or an impurity", "host": "Si3N4", "host_structure": "β-phase", "guest": "He", "defect": "interstitial He", "charge": 0, "unpaired_electrons": 0, "choice_of_charge": "Only this charge was tried. It needn't be the stable one at a given Fermi level.", "definition": "The highest point of the lowest path that was found on which the guest can travel without end in at least one direction, counted from the defect's lowest form (a form is a relaxed local minimum), at a fixed charge and spin. As for diffusion in equilibrium, the path needn't pass through that form, though a guest that starts there has to get out of it first. The guest may take a host atom's site while that atom stays beside it (within 3.3 Å for the lowest form, unless the path has a lower one, and about 4.3 Å on the way, or 0.3 Å more in the larger cell). It leaves out the energy to form the defect, and any trapping at others.", "method": "Plane-wave PAW DFT in our DFT code, on the host's r²SCAN lattice, with the supercell fixed and all atoms free. Forms were relaxed from many starts and joined by climbing-image elastic bands, in r²SCAN at 420 eV, in 126 sites with one mean-value k-point. The search then went on from its low forms and hops in 280 sites with the Γ point. In all it took 52 relaxations and 31 bands in r²SCAN. r²SCAN's barrier is from single points on the deciding structures, at 520 eV with one mean-value k-point. HSE06's adds to each of those the change from r²SCAN to HSE06 in the 126-site cell, where both relaxed the forms and the bands. HSE06 had no search of its own. The barrier has no spin polarisation. Single points at 420 eV, with the searches' k-points, then tested the lowest form and the highest saddle against r²SCAN's triplet and, if that lay under 2.5 eV above, against a start with opposite spins. Warnings about magnetism can come from those. There is no zero-point, thermal, spin–orbit or added dispersion term.", "known_errors": "Against measured barriers of interstitials, r²SCAN missed 13 in covalent semiconductors, mostly silicon, by 0.11 eV on average (at worst 0.75 too low); 5 of H, Li and He in TiO₂, SnO₂ and In₂O₃ by 0.42 eV on average (at worst 1.15 too low); and 10 loosely measured ones, most in nitrides, by 0.43 eV on average (at worst 1.15 too low). HSE06 did about as well. None was of a halogen or in HfO₂, ZrO₂ or Al₂O₃, and a measured barrier can include trapping or be along a harder direction. The search can miss a lower form or path. A second one, with other random starts and twice the effort, moved 3 of 97 barriers by over 0.1 eV. VASP, on the same structures, came within 0.02 eV of 18 r²SCAN barriers of closed-shell defects in hosts with a gap, on average, and 0.11 at worst.", "migration_barrier_eV": {"r2SCAN": 0.0, "HSE06": 0.0}, "r2SCAN_barrier_is_for_travel": "along [0 0 1]", "directions": {"about": "These are r²SCAN's as relaxed, and those by extent count from form A. Directions and planes are in the conventional cell, and stand for their equivalents, which together may span more dimensions than one path does. All but the lowest had a lighter search, and so are upper bounds.", "r2SCAN_barriers_by_extent_of_travel_eV": {"along [0 0 1]": 0.0}}, "path": {"about": "Structures and energies here are r²SCAN's as relaxed, before the final single points, and energies count from form A. A letter stands for all of a form's copies by symmetry, and a hop may be taken either way. Up to five of the lowest forms are listed, with those on the path. Other atoms than those named may lie well off their sites.", "forms": {"A": {"r2SCAN_energy_eV": 0.0, "is": "He between the sites. Nearest to the guest are 3 N at 2.45 Å, 3 Si at 2.70 Å, 6 N at 2.74 to 2.86 Å and 3 Si at 3.01 Å."}, "B": {"r2SCAN_energy_eV": 0.0, "is": "He between the sites. Nearest to the guest are 6 N at 2.50 to 2.56 Å and at least 6 Si at 2.76 to 2.82 Å."}, "C": {"r2SCAN_energy_eV": 1.97, "is": "He between the sites. Nearest to the guest are 5 N at 2.03 to 2.09 Å, 5 Si at 2.03 to 2.38 Å and 1 N at 2.32 Å."}}, "hops": [{"hop": 1, "between": ["A", "B"], "largest_moves": "He by 0.5 Å", "r2SCAN_energies_along_it_eV": [0.0, 0.0, 0.0, 0.0, 0.0], "is_the_highest": true}], "a_sequence_of_hops_that_repeats": [1, 1], "at_the_highest_saddle": "Nearest to the guest are 6 N at 2.50 to 2.56 Å and at least 6 Si at 2.76 to 2.82 Å."}, "r2SCAN_as_relaxed_by_sites_in_the_supercell_eV": {"126": 0.0, "280": 0.0, "126, for the larger cell's form and saddle": 0.0}, "structures": {"about": "The cells are the host's r²SCAN ones. The atoms are those within 4.5 Å of the guest, in Å from it, as r²SCAN relaxed them. The saddle needn't lie beside the lowest form.", "space_group": "P6_3/m (176)", "conventional_cell_ang": [[7.605, 0.0, 0.0], [-3.803, 6.587, 0.0], [0.0, 0.0, 2.906]], "supercell_ang": [[0.0, 0.0, 14.528], [15.211, 0.0, 0.0], [-7.606, 13.173, 0.0]], "lowest_form": ["He 0.00 0.00 0.00", "N -1.04 2.21 0.11", "N -1.40 -2.01 0.11", "N 2.44 -0.20 0.11", "Si 0.21 -2.69 0.11", "Si -2.43 1.16 0.11", "Si 2.22 1.52 0.11", "N 1.02 -2.17 -1.34", "N -2.39 0.20 -1.34", "N 1.37 1.97 -1.34", "N 1.02 -2.17 1.56", "N -2.38 0.20 1.56", "N 1.37 1.96 1.56", "Si 2.43 -1.16 -1.34", "Si -2.22 -1.53 -1.34", "Si -0.21 2.68 -1.34", "Si 2.43 -1.16 1.56", "Si -2.22 -1.53 1.56", "Si -0.21 2.68 1.56", "N 2.39 -0.21 -2.79", "N -1.02 2.18 -2.79", "N -1.38 -1.97 -2.79", "N 2.39 -0.21 3.02", "N -1.38 -1.97 3.02", "N -1.02 2.18 3.02", "Si 0.21 -2.67 -2.79", "Si 2.21 1.52 -2.79", "Si -2.42 1.15 -2.79", "Si 0.21 -2.67 3.01", "Si 2.21 1.52 3.01", "Si -2.42 1.15 3.01", "N 0.00 -4.40 0.11", "N -3.81 2.20 0.11", "N 3.81 2.20 0.11"], "highest_saddle": ["He 0.00 0.00 0.00", "N 1.39 2.00 0.60", "N -2.42 0.20 0.60", "N 1.03 -2.20 0.60", "N -1.03 2.19 -0.84", "N 2.41 -0.20 -0.84", "N -1.38 -1.99 -0.84", "Si -0.21 2.69 0.61", "Si 2.43 -1.16 0.61", "Si -2.22 -1.52 0.61", "Si 2.22 1.52 -0.84", "Si -2.43 1.16 -0.84", "Si 0.21 -2.69 -0.84", "N -1.02 2.17 2.05", "N 2.39 -0.21 2.05", "N -1.37 -1.96 2.05", "N 1.37 1.97 -2.30", "N 1.02 -2.17 -2.30", "N -2.39 0.21 -2.30", "Si 2.21 1.52 2.06", "Si -2.43 1.15 2.06", "Si 0.21 -2.68 2.06", "Si -0.21 2.68 -2.30", "Si 2.42 -1.15 -2.30", "Si -2.21 -1.52 -2.30", "N 1.38 1.97 3.51", "N 1.02 -2.18 3.51", "N -2.39 0.21 3.51", "Si -0.21 2.67 3.51", "Si 2.42 -1.16 3.51", "Si -2.21 -1.52 3.51", "N 0.00 4.40 0.61", "N 3.81 -2.20 0.61", "N -3.81 -2.20 0.61", "N -1.02 2.18 -3.75", "N 2.39 -0.21 -3.75", "N -1.38 -1.97 -3.75", "N 3.81 2.20 -0.85", "N -3.81 2.20 -0.85", "N 0.00 -4.40 -0.85"]}, "warnings_in_any_run_including_those_set_aside": {"cutoff_below_recommended": "The cutoff of 420 eV is below the recommended 700 eV.", "barrier_in_doubt": "The path is highest at an end point, so it has no barrier, to the accuracy of force_tolerance.", "lost_moment": "An atom or the cell lost its initial magnetic moment."}, "run_times": ["a first look at one charge, with several r²SCAN relaxations side by side, in our DFT code (127 atoms): 222 s on 16 vCPUs (AMD EPYC).", "a stretch of the search, which is many r²SCAN relaxations and elastic bands, in our DFT code, 4 runs (127 to 281 atoms): 220 to 2,639 s each on 16 vCPUs (AMD EPYC).", "r²SCAN single point, in our DFT code, 2 runs (127 atoms): 18 to 22 s each on 16 vCPUs (AMD EPYC).", "r²SCAN single point, at the higher cutoff and on the finer mesh, in our DFT code, 2 runs (281 atoms): 45 to 50 s each on 16 vCPUs (AMD EPYC).", "relaxations in r²SCAN and then in HSE06, in our DFT code (127 atoms): 180 s on 16 vCPUs (AMD EPYC).", "elastic bands in r²SCAN and then in HSE06, with their ends' relaxations, in our DFT code (127 atoms): 384 s on 16 vCPUs (AMD EPYC).", "HSE06 single point, in our DFT code (127 atoms): 186 s on 16 vCPUs (AMD EPYC).", "r²SCAN single points that test a closed shell against spin-polarised states, in our DFT code, 3 runs (127 to 281 atoms): 57 to 115 s each on 16 vCPUs (AMD EPYC)."]}